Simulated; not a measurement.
{"formula": "Mg2TiSnO6", "space_group": "R3", "property": "spin–orbit splittings at the band edges", "method": {"name": "r²SCAN with spin–orbit coupling", "program": "dft", "known_error": "In our tests on 11 semiconductors with no atom heavier than tellurium, r²SCAN's split-off energies were typically 5% under the measured ones (in Carrier and Wei, arXiv:cond-mat/0403409), while its gaps are usually too narrow, and its spin splittings have had only one test against measurement (Sakano et al., arXiv:1205.3005)."}, "notes": ["The bands, and so the gap, were made self-consistent with spin–orbit coupling, with no atom moved.", "Coordinates of k are in the reciprocal axes of the conventional cell.", "The remaining notes are on the crystal's structure and ground state.", "In a wide-gap oxide of Ti, V, Nb, Ta, Mo or W, the gap in r²SCAN is typically 0 to 15% below the measured edge of absorption, by our tests."], "structure": {"cell": {"a": 5.155, "c": 13.848}, "sites": [["Mg", "3a", 0, 0, 0], ["Mg", "3a", 0, 0, 0.4967], ["Ti", "3a", 0, 0, 0.209], ["Sn", "3a", 0, 0, 0.7086], ["O", "9b", 0.0378, 0.3447, 0.2716], ["O", "9b", 0.042, 0.6754, 0.7741]], "relaxed_in": "r²SCAN", "starting_structure": "a calculated one from the Alexandria database"}, "values": {"r²SCAN_gap_without_the_coupling_eV": 3.7, "r²SCAN_gap_with_the_coupling_eV": 3.69, "valence_top_at": "near k = (0, 0, 1.13)", "conduction_bottom_at": "zone-boundary point k = (0, 0.5, 1)", "valence_spin_splitting_meV": 20, "conduction_spin_splitting_meV": 0, "conduction_spin_splitting_coefficient_α_eV_Å": "under 0.05"}, "ground_state": {"method": "r²SCAN", "program": "dft", "energy_above_hull_meV_per_atom": 30, "magnetic_order": "none"}, "notes_on_the_results": {"notes": ["Without the coupling, neither edge is a threefold level that lies clear of the other bands, so no split-off energy is given.", "Spins at the valence edge: the band's two branches lie 20 meV apart. The edge lies 0.170 Å⁻¹ from the zone-boundary point k = (0, 0, 1.5), where time reversal makes them meet, and 13 meV higher than the band there. The mean of the two branches is higher at the edge too, and without the coupling the edge already lies 0.16 Å⁻¹ from that point. So it has been moved by something besides the splitting, and no linear coefficient describes it. Close to that point the band's branches part by 2αk, with α of 0.14 eV Å along [0 0 1] and next to nothing across it, which doesn't count as the edge's.", "Spins at the conduction edge: the band's two branches lie within 1 meV of each other. Near the zone-boundary point k = (0, 0.5, 1) they have no splitting that is linear in k, or one with a coefficient under 0.05 eV Å. The fit gives about 0.025, which is too small to be resolved here."]}, "run_times": {"this_property": ["r²SCAN+SOC single point with band energies (10 atoms, 98 k-points, with a search for the band edges over many further k-points): 14 s on 16 vCPUs (AMD EPYC)."]}}